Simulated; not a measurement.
{"material": "amorphous Sc₂O₃ on monolayer WSe₂", "family": "amorphous insulators on monolayer channels", "design": {"channel": "WSe2", "host": "Sc", "guest": null, "share": 0.3, "nitrogen": 0}, "what": "one periodic stack of amorphous Sc₂O₃ and monolayer WSe₂, with two interfaces", "formula": "Sc50W12H8O79Se24", "method": "A stack is periodic, with one perfect trigonal prismatic sheet of 12 formula units between the two faces of a film of the insulator. The film was melted and quenched alone by the learned potential PET-MAD, with every mass set to 25 u, and four hydrogens on each face, which extra anions balance (two H₂O in an oxide). Restraints kept it within 21 Å, the anions apart, and each hydrogen on an anion near its face. That potential, with D3's dispersion, laid the sheet on the film and set the stack's height. Then r²SCAN+rVV10 relaxed its atoms for up to about eight steps at Γ, and r²SCAN at one other k-point lined up the sheet and the film's middle by the potentials at their atoms. The insulator's edges are medians over 6 cells of the glass alone, which PET-MAD quenched and r²SCAN relaxed. They are from PBE0 with 1/ε∞ of exact exchange, in one snapshot of PET-MAD's zero-point and 300 K vibrations. The sheet is cut from the 2H crystal, as r²SCAN+rVV10 relaxes that. Its edges are the free sheet's in HSE06, each moved as spin–orbit coupling moves r²SCAN's. The code is our DFT code, but for the crystal, the spin–orbit shifts and the glass's ε∞, which are VASP's.", "check_against_measurements": {"summary": "This method failed its check, against 20 barriers for holes by photoemission on MoS₂ and WS₂ of one or more layers. A change of insulator was 1.31 eV off (root mean square), where 0.5 was allowed and predicting no change gives 1.28. The values were 1.0 eV off, and the worst, one each of TiO₂ and ZnO, 2.5 eV. Three changes of channel on silica were 0.95 eV off, against 0.57. Six conduction edges by internal photoemission were from 0.4 eV too low to 1.4 eV too high. These figures are from before hydrogen was tethered to the anions in the melt. The channel's gap, which the barrier for electrons subtracts, is unchecked, as are the density, the permittivity and the bonds.", "properties": {}}, "caveats": ["The barriers rest on the dipoles of the film's faces, which the potential and the assumed amount of hydrogen set, and the standard errors leave that out. The potential feels no long-range field, and nothing keeps a film unpolarised. So a stack's barriers are for the film's middle, between faces whose own can differ by 2 eV. An insulator that is grown on a sheet may meet it quite differently, and its screening of the sheet's gap isn't included.", "A stack has a gap if r²SCAN gives it over 0.3 eV at its one k-point. The others are averaged in, and the mean is unsound if they are the majority.", "By our own rule, a cell is partly crystallised if its cations' strongest Bragg peak is over half a perfect crystal's. Glassy ones have 0.15 to 0.4 of it, and some lie between.", "The hybrid's gaps of these glasses can miss those of real films by about 2 eV either way. Silica's is 9.9 eV against a measured 8.9 (Afanas'ev and Stesmans, 2000).", "The quick quench leaves defects in some films, such as molecules of water, or silicon with under four anions."], "this_stack": {"electron_barrier_ev": 1.992, "hole_barrier_ev": 2.023, "r2scan_gap_at_one_k_point_ev": 2.283}, "mean_of_all_stacks": {"electron_barrier_ev": 1.898, "hole_barrier_ev": 2.117, "percent_with_a_gap": 100.0}, "partly_crystallised": false, "strongest_bragg_peak_of_the_cations": 0.314, "closest_pair_across_without_hydrogen": {"atoms": "Se–O", "angstrom": 2.97}, "hydrogens_on_no_anion": 0, "quench_ps": 13.8, "structure_from_learned_potential": {"lattice_angstrom": [[11.424, 0.0, 0.0], [-5.712, 9.894, 0.0], [0.0, 0.0, 24.438]], "sites_fractional": [["W", 0.1963, 0.6644, 0.0649], ["Se", 0.8643, 0.3321, 0.9969], ["Se", 0.8645, 0.3323, 0.1332], ["W", 0.3644, 0.0004, 0.0648], ["Se", 0.0308, 0.6649, 0.9968], ["Se", 0.0311, 0.6654, 0.1332], ["W", 0.1973, 0.1643, 0.0644], ["Se", 0.8644, 0.8316, 0.9968], ["Se", 0.8643, 0.8321, 0.1334], ["W", 0.3675, 0.4996, 0.064], ["Se", 0.0304, 0.1647, 0.9967], ["Se", 0.0299, 0.1641, 0.1323], ["W", 0.5336, 0.8322, 0.0647], ["Se", 0.1981, 0.4982, 0.9968], ["Se", 0.2001, 0.4975, 0.1316], ["W", 0.5328, 0.3318, 0.0645], ["Se", 0.1971, 0.9979, 0.9967], ["Se", 0.1974, 0.9988, 0.133], ["W", 0.6985, 0.6652, 0.0652], ["Se", 0.365, 0.3311, 0.9964], ["Se", 0.3665, 0.3324, 0.1313], ["W", 0.8635, 0.9979, 0.0647], ["Se", 0.5335, 0.666, 0.9965], ["Se", 0.5321, 0.6655, 0.1328], ["W", 0.6977, 0.1655, 0.065], ["Se", 0.3645, 0.8323, 0.9979], ["Se", 0.3651, 0.832, 0.1312], ["W", 0.8644, 0.4987, 0.0652], ["Se", 0.5315, 0.165, 0.9965], ["Se", 0.5309, 0.1652, 0.1331], ["W", 0.0307, 0.8315, 0.0651], ["Se", 0.6987, 0.499, 0.9967], ["Se", 0.6977, 0.4981, 0.1334], ["W", 0.0299, 0.3308, 0.0648], ["Se", 0.698, 0.9991, 0.9964], ["Se", 0.6977, 0.999, 0.1332], ["O", 0.5166, 0.2145, 0.7886], ["O", 0.6621, 0.911, 0.2742], ["O", 0.2186, 0.4103, 0.4796], ["O", 0.7552, 0.8983, 0.4316], ["O", 0.495, 0.9544, 0.3385], ["O", 0.7222, 0.5338, 0.2828], ["O", 0.6133, 0.0241, 0.6066], ["Sc", 0.2231, 0.5064, 0.4028], ["Sc", 0.695, 0.2378, 0.7595], ["O", 0.2749, 0.3101, 0.7091], ["Sc", 0.5106, 0.3374, 0.3873], ["Sc", 0.8797, 0.4263, 0.5564], ["O", 0.319, 0.8388, 0.2597], ["O", 0.7638, 0.1843, 0.69], ["Sc", 0.7553, 0.9115, 0.35], ["O", 0.0131, 0.1479, 0.7744], ["Sc", 0.5732, 0.5757, 0.3106], ["Sc", 0.9565, 0.3361, 0.6553], ["O", 0.2058, 0.864, 0.3556], ["Sc", 0.333, 0.8296, 0.4048], ["Sc", 0.3901, 0.4062, 0.5123], ["O", 0.3083, 0.7438, 0.5776], ["O", 0.7002, 0.3308, 0.3801], ["Sc", 0.3843, 0.0367, 0.3117], ["O", 0.0273, 0.4993, 0.4946], ["O", 0.2057, 0.5191, 0.8136], ["Sc", 0.3694, 0.3983, 0.6334], ["O", 0.3277, 0.6723, 0.4555], ["Sc", 0.4262, 0.8332, 0.6453], ["O", 0.3915, 0.1958, 0.6489], ["O", 0.0199, 0.1078, 0.3394], ["O", 0.729, 0.9313, 0.8522], ["Sc", 0.1161, 0.1298, 0.7105], ["Sc", 0.5762, 0.6964, 0.7078], ["O", 0.5391, 0.5045, 0.6857], ["O", 0.7356, 0.9072, 0.7271], ["Sc", 0.2409, 0.568, 0.5352], ["O", 0.5608, 0.7343, 0.3597], ["O", 0.8614, 0.2628, 0.7994], ["O", 0.5886, 0.8631, 0.5272], ["Sc", 0.0007, 0.3062, 0.4809], ["Sc", 0.2361, 0.6529, 0.746], ["O", 0.5115, 0.9284, 0.4413], ["O", 0.8609, 0.8235, 0.3365], ["O", 0.4513, 0.9976, 0.6975], ["Sc", 0.4397, 0.2771, 0.7261], ["O", 0.0175, 0.3763, 0.403], ["O", 0.9425, 0.531, 0.3358], ["Sc", 0.1325, 0.6893, 0.3052], ["Sc", 0.7258, 0.0816, 0.5315], ["O", 0.4431, 0.1244, 0.3943], ["Sc", 0.0985, 0.6527, 0.6207], ["O", 0.0191, 0.7759, 0.2798], ["O", 0.2049, 0.7675, 0.6845], ["Sc", 0.9284, 0.9549, 0.4697], ["O", 0.9894, 0.1737, 0.6605], ["Sc", 0.5685, 0.158, 0.6417], ["O", 0.0394, 0.7377, 0.5647], ["O", 0.4388, 0.6103, 0.2617], ["O", 0.3558, 0.9906, 0.5947], ["Sc", 0.9301, 0.8323, 0.5876], ["O", 0.5446, 0.6783, 0.7926], ["O", 0.3417, 0.816, 0.7972], ["O", 0.36, 0.1869, 0.5096], ["O", 0.6808, 0.3119, 0.5897], ["O", 0.0995, 0.9888, 0.6458], ["O", 0.2576, 0.8858, 0.4734], ["O", 0.6064, 0.0336, 0.7927], ["O", 0.1845, 0.3957, 0.3303], ["O", 0.768, 0.4557, 0.4978], ["O", 0.0988, 0.4847, 0.5976], ["O", 0.1116, 0.5437, 0.2462], ["Sc", 0.2369, 0.2451, 0.3258], ["O", 0.6636, 0.562, 0.3835], ["Sc", 0.9651, 0.2494, 0.3371], ["O", 0.5667, 0.1138, 0.5071], ["O", 0.2047, 0.2897, 0.2413], ["O", 0.5191, 0.4117, 0.5763], ["O", 0.8607, 0.7724, 0.5051], ["Sc", 0.5198, 0.8307, 0.8258], ["Sc", 0.5574, 0.7764, 0.4497], ["O", 0.8954, 0.5078, 0.6326], ["Sc", 0.8503, 0.6449, 0.345], ["O", 0.7474, 0.6737, 0.6104], ["O", 0.2364, 0.0797, 0.2989], ["Sc", 0.7484, 0.373, 0.2985], ["Sc", 0.5743, 0.294, 0.522], ["Sc", 0.0463, 0.7768, 0.4832], ["O", 0.4194, 0.7092, 0.8863], ["Sc", 0.7542, 0.004, 0.6553], ["Sc", 0.4688, 0.7836, 0.2993], ["Sc", 0.6758, 0.0884, 0.286], ["O", 0.7665, 0.1042, 0.3596], ["O", 0.2234, 0.2634, 0.5813], ["Sc", 0.2584, 0.1014, 0.5767], ["O", 0.5853, 0.7983, 0.6393], ["Sc", 0.0143, 0.1347, 0.5799], ["O", 0.8536, 0.2742, 0.2766], ["Sc", 0.413, 0.0117, 0.7774], ["O", 0.0719, 0.4569, 0.718], ["O", 0.2945, 0.2417, 0.4038], ["O", 0.0747, 0.9994, 0.5371], ["Sc", 0.0537, 0.3426, 0.7817], ["Sc", 0.2601, 0.97, 0.6735], ["Sc", 0.0665, 0.9438, 0.3381], ["Sc", 0.8041, 0.0534, 0.7855], ["O", 0.7994, 0.2381, 0.4651], ["Sc", 0.6025, 0.7102, 0.5696], ["Sc", 0.6823, 0.4759, 0.635], ["Sc", 0.6267, 0.1226, 0.4147], ["Sc", 0.2486, 0.4785, 0.2563], ["O", 0.8926, 0.2497, 0.5723], ["Sc", 0.7151, 0.5898, 0.4643], ["O", 0.634, 0.3269, 0.6978], ["O", 0.9363, 0.1174, 0.5012], ["Sc", 0.8805, 0.4466, 0.4256], ["O", 0.5338, 0.3993, 0.4638], ["O", 0.3913, 0.6834, 0.7035], ["O", 0.5716, 0.1882, 0.281], ["O", 0.8398, 0.9559, 0.5921], ["O", 0.2744, 0.667, 0.3486], ["Sc", 0.4189, 0.9176, 0.5256], ["Sc", 0.2758, 0.0794, 0.4417], ["O", 0.5642, 0.6258, 0.4919], ["O", 0.4413, 0.3884, 0.3208], ["O", 0.9178, 0.6449, 0.4264], ["O", 0.2659, 0.0637, 0.7436], ["O", 0.072, 0.9461, 0.425], ["O", 0.3887, 0.5441, 0.5745], ["H", 0.9616, 0.7617, 0.2488], ["H", 0.3084, 0.8369, 0.2204], ["H", 0.0206, 0.4659, 0.2479], ["H", 0.2272, 0.2454, 0.2133], ["H", 0.3662, 0.7284, 0.9113], ["H", 0.2616, 0.5664, 0.8452], ["H", 0.7616, 0.8745, 0.8664], ["H", 0.4751, 0.5939, 0.8075]]}, "structure_after_r2scan": {"lattice_angstrom": [[11.424, 0.0, 0.0], [-5.712, 9.894, 0.0], [0.0, 0.0, 24.438]], "sites_fractional": [["W", 0.2695, 0.6777, 0.0648], ["Se", 0.9359, 0.3432, 0.996], ["Se", 0.9361, 0.3431, 0.1328], ["W", 0.4366, 0.0115, 0.0656], ["Se", 0.1035, 0.6772, 0.996], ["Se", 0.1025, 0.6785, 0.1326], ["W", 0.269, 0.1768, 0.0645], ["Se", 0.9352, 0.8421, 0.9958], ["Se", 0.936, 0.8436, 0.1326], ["W", 0.4373, 0.5108, 0.065], ["Se", 0.1027, 0.1765, 0.9956], ["Se", 0.0994, 0.1736, 0.1318], ["W", 0.6038, 0.8434, 0.0649], ["Se", 0.2699, 0.5104, 0.9967], ["Se", 0.2688, 0.5097, 0.1323], ["W", 0.6035, 0.3433, 0.0652], ["Se", 0.2708, 0.011, 0.9964], ["Se", 0.2684, 0.0105, 0.1334], ["W", 0.7689, 0.6761, 0.0647], ["Se", 0.4371, 0.344, 0.9967], ["Se", 0.4364, 0.3434, 0.1332], ["W", 0.9349, 0.0091, 0.0636], ["Se", 0.6027, 0.6769, 0.9961], ["Se", 0.6038, 0.6771, 0.1336], ["W", 0.7695, 0.1765, 0.0646], ["Se", 0.4374, 0.8461, 0.9976], ["Se", 0.4376, 0.8438, 0.1333], ["W", 0.9367, 0.5103, 0.0645], ["Se", 0.6026, 0.1768, 0.9967], ["Se", 0.6043, 0.1771, 0.1338], ["W", 0.1031, 0.8441, 0.0642], ["Se", 0.7691, 0.5093, 0.9965], ["Se", 0.7707, 0.5104, 0.1334], ["W", 0.1019, 0.3423, 0.0644], ["Se", 0.7683, 0.0098, 0.9958], ["Se", 0.7704, 0.0103, 0.1331], ["O", 0.4936, 0.2102, 0.7887], ["O", 0.6456, 0.9129, 0.2736], ["O", 0.1995, 0.4071, 0.4794], ["O", 0.7378, 0.8971, 0.4314], ["O", 0.4769, 0.9532, 0.3381], ["O", 0.7054, 0.5333, 0.2835], ["O", 0.5921, 0.019, 0.6073], ["Sc", 0.2056, 0.5024, 0.4022], ["Sc", 0.6722, 0.2324, 0.7604], ["O", 0.2534, 0.3055, 0.7086], ["Sc", 0.4926, 0.3351, 0.3873], ["Sc", 0.8594, 0.4216, 0.5572], ["O", 0.3016, 0.8342, 0.2582], ["O", 0.7424, 0.1781, 0.6912], ["Sc", 0.7394, 0.9119, 0.3497], ["O", 0.9908, 0.145, 0.7745], ["Sc", 0.5587, 0.5769, 0.3109], ["Sc", 0.9353, 0.3305, 0.6563], ["O", 0.187, 0.8597, 0.3545], ["Sc", 0.3141, 0.8262, 0.4038], ["Sc", 0.3692, 0.3999, 0.5121], ["O", 0.2896, 0.74, 0.5779], ["O", 0.6825, 0.3292, 0.38], ["Sc", 0.367, 0.0353, 0.3106], ["O", 0.0062, 0.4934, 0.4952], ["O", 0.184, 0.5159, 0.8142], ["Sc", 0.3491, 0.3941, 0.6329], ["O", 0.3074, 0.6689, 0.455], ["Sc", 0.4063, 0.8308, 0.646], ["O", 0.3708, 0.1909, 0.6491], ["O", 0.0012, 0.1059, 0.3378], ["O", 0.7056, 0.9262, 0.8523], ["Sc", 0.095, 0.1251, 0.711], ["Sc", 0.5556, 0.692, 0.7084], ["O", 0.5176, 0.499, 0.6859], ["O", 0.7121, 0.9025, 0.7283], ["Sc", 0.2212, 0.5643, 0.5354], ["O", 0.5444, 0.7359, 0.3595], ["O", 0.8399, 0.2597, 0.7998], ["O", 0.5695, 0.8602, 0.5269], ["Sc", 0.9825, 0.3026, 0.4811], ["Sc", 0.2144, 0.6496, 0.7463], ["O", 0.4924, 0.9253, 0.4406], ["O", 0.8422, 0.8204, 0.3356], ["O", 0.4305, 0.9952, 0.6983], ["Sc", 0.4196, 0.2751, 0.7261], ["O", 0.0002, 0.3742, 0.4031], ["O", 0.925, 0.5283, 0.335], ["Sc", 0.1137, 0.6842, 0.3038], ["Sc", 0.7065, 0.0777, 0.532], ["O", 0.4242, 0.1216, 0.3938], ["Sc", 0.0787, 0.6485, 0.6208], ["O", 0.0023, 0.7733, 0.2792], ["O", 0.1854, 0.764, 0.6848], ["Sc", 0.9101, 0.9522, 0.4697], ["O", 0.9682, 0.1685, 0.6607], ["Sc", 0.5487, 0.1544, 0.6427], ["O", 0.0203, 0.7342, 0.5649], ["O", 0.4281, 0.6133, 0.2608], ["O", 0.335, 0.9857, 0.5948], ["Sc", 0.9091, 0.827, 0.5878], ["O", 0.5266, 0.6739, 0.7932], ["O", 0.3202, 0.8119, 0.7978], ["O", 0.3407, 0.1834, 0.5095], ["O", 0.6603, 0.3071, 0.5903], ["O", 0.0787, 0.9853, 0.6451], ["O", 0.2393, 0.8839, 0.4729], ["O", 0.5838, 0.0297, 0.7928], ["O", 0.1639, 0.3914, 0.3292], ["O", 0.7481, 0.4504, 0.4983], ["O", 0.0785, 0.4804, 0.5978], ["O", 0.0972, 0.5378, 0.2444], ["Sc", 0.2195, 0.244, 0.3259], ["O", 0.6466, 0.5618, 0.3843], ["Sc", 0.9466, 0.2486, 0.3365], ["O", 0.548, 0.1097, 0.5073], ["O", 0.2164, 0.2998, 0.2393], ["O", 0.4981, 0.4053, 0.5765], ["O", 0.8419, 0.7693, 0.5052], ["Sc", 0.4988, 0.8261, 0.825], ["Sc", 0.5395, 0.7741, 0.4491], ["O", 0.875, 0.5042, 0.633], ["Sc", 0.8329, 0.643, 0.3467], ["O", 0.7257, 0.6684, 0.6098], ["O", 0.2198, 0.0789, 0.2994], ["Sc", 0.732, 0.3732, 0.2984], ["Sc", 0.5545, 0.2901, 0.5223], ["Sc", 0.0281, 0.7754, 0.4835], ["O", 0.3972, 0.7044, 0.8864], ["Sc", 0.7334, 0.999, 0.6559], ["Sc", 0.4533, 0.7844, 0.2983], ["Sc", 0.6583, 0.0887, 0.2864], ["O", 0.7489, 0.1041, 0.3597], ["O", 0.2039, 0.2589, 0.581], ["Sc", 0.2385, 0.0965, 0.5766], ["O", 0.5645, 0.7935, 0.6397], ["Sc", 0.9945, 0.1302, 0.5806], ["O", 0.8353, 0.2727, 0.2758], ["Sc", 0.3899, 0.0079, 0.778], ["O", 0.0506, 0.4529, 0.7187], ["O", 0.2767, 0.2411, 0.4041], ["O", 0.0548, 0.9939, 0.5366], ["Sc", 0.0325, 0.3392, 0.7828], ["Sc", 0.239, 0.9665, 0.6736], ["Sc", 0.0482, 0.9405, 0.3368], ["Sc", 0.7827, 0.0507, 0.7862], ["O", 0.7811, 0.2342, 0.465], ["Sc", 0.5812, 0.7074, 0.5694], ["Sc", 0.6617, 0.4715, 0.6351], ["Sc", 0.6074, 0.1196, 0.4144], ["Sc", 0.2393, 0.4798, 0.2565], ["O", 0.872, 0.2448, 0.5734], ["Sc", 0.6964, 0.5862, 0.4652], ["O", 0.6132, 0.3224, 0.6981], ["O", 0.9168, 0.1138, 0.5022], ["Sc", 0.8618, 0.4418, 0.4265], ["O", 0.5155, 0.3962, 0.4639], ["O", 0.3725, 0.6823, 0.7051], ["O", 0.553, 0.1877, 0.2814], ["O", 0.8193, 0.9507, 0.5926], ["O", 0.2568, 0.6633, 0.3476], ["Sc", 0.3984, 0.914, 0.5255], ["Sc", 0.2573, 0.0767, 0.4412], ["O", 0.5445, 0.6225, 0.4918], ["O", 0.4239, 0.3903, 0.3221], ["O", 0.8995, 0.6406, 0.4272], ["O", 0.243, 0.0595, 0.7434], ["O", 0.0532, 0.9435, 0.4242], ["O", 0.3689, 0.5396, 0.5743], ["H", 0.9343, 0.7502, 0.2514], ["H", 0.2875, 0.8309, 0.2192], ["H", 0.0062, 0.4598, 0.2463], ["H", 0.2749, 0.2767, 0.2195], ["H", 0.3289, 0.7174, 0.9037], ["H", 0.245, 0.5624, 0.8446], ["H", 0.7359, 0.8669, 0.8661], ["H", 0.4583, 0.5888, 0.8081]]}, "definitions": "The barrier for holes is the channel's valence edge less the insulator's, and that for electrons is the insulator's conduction edge less the channel's. By our own rule, the glass's valence edge passes over one filled level for every 20 anions, which in oxides usually puts it 0.2 to 0.7 eV under the highest, and with nitrogen can put it further. Its conduction edge passes over up to as many empty levels that are spread over fewer than ten atoms.", "run_times": ["r²SCAN and HSE06 on the channel in our DFT code, 2 runs (3 to 12 atoms): 24 to 45 s each on 16 vCPUs (AMD EPYC, Intel Xeon).", "melt, quench and vibrations of the glass with PET-MAD, 6 runs (105 atoms): 959 to 2,937 s each on 4 vCPUs (AMD EPYC, Intel Xeon).", "r²SCAN relaxation of the glass in our DFT code, 6 runs (105 atoms): 75 to 466 s each on 16 vCPUs (AMD EPYC, Intel Xeon).", "levels of the glass in our DFT code, once with HSE06 and twice with dielectric-dependent PBE0, 6 runs (105 atoms): 253 to 497 s each on 16 vCPUs (AMD EPYC).", "melt and quench of the film with PET-MAD, 16 runs (137 atoms): 1,564 to 3,142 s each on 4 vCPUs (AMD EPYC).", "relaxation of the sheet on the film with PET-MAD and D3, 16 runs (173 atoms): 366 to 597 s each on 4 vCPUs (AMD EPYC, Intel Xeon).", "r²SCAN+rVV10 relaxation of the stack in our DFT code, 16 runs (173 atoms): 78 to 291 s each on 16 vCPUs (AMD EPYC, Intel Xeon)."]}